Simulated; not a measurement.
{"formula": "AgMoO2(PO4)", "space_group": "P2_1/c", "property": "point defect", "of": {"defect": "Ag vacancy", "site": ["Ag", "4e", 0.0829, 0.213, 0.1255]}, "method": {"name": "HSE06 supercell at one k-point, with the atoms held where r²SCAN left them after a search in PBEsol, and corrected for its size", "program": "VASP 6.6.1, with our DFT code for the band gap and the permittivities, and pydefect 0.10.1 for the correction", "known_error": "This sort of defect wasn't checked systematically, but donors' levels deeper than 0.1 eV were 0.3 eV from measured ones on average, and anion vacancies' 0.5 eV; it binds localised holes less deeply than our study in r²SCAN, by up to 2 eV in the widest gaps."}, "notes": ["Charges from +1 to −1 were calculated, in a supercell of 144 atoms whose images lie 12.7 Å apart. There, at one mean-value k-point, away from Γ, VASP relaxed eleven defect structures with PBEsol, and then, with r²SCAN, the best at each charge that the defect held. A relaxation stops, often at its first step in the second functional, once it is predicted to gain under 4 meV more in the first or 8 meV in the second, and that gain is counted. One that runs out of steps may have up to 50 meV left. The size correction (after Kumagai and Oba) uses a static permittivity of 12.9 to 18.3 by axis. Of two sites it is on the one that is lowest at a charge of −1, by 0.02 eV in PBEsol. Its other charges were started only there, and on another site its levels may differ.", "Only the nearest neighbours are listed, so longer bonds may be left out.", "In such a compound of Mo, HSE06's gap may be too wide as well as too narrow, and the levels' depths err with it.", "The remaining notes are on the crystal's structure and ground state.", "r²SCAN puts Cu's and Ag's filled d levels too high, so such a compound's gap is typically 0.8 to 1.5 eV too narrow, and can close."], "caution": "Some of these results are doubtful; see the notes after them.", "values": {"host_band_gap_eV": 3.35, "stable_charges": [0, -1], "further_charges_may_be_stable": true, "transition_levels": [{"charges": "0/-1", "above_valence_band_eV": null, "below_conduction_band_eV": null}]}, "structure": {"cell": {"a": 6.346, "b": 11.924, "c": 13.408, "beta": 115.66}, "sites": [["Ag", "4e", 0.0829, 0.213, 0.1255], ["Ag", "4e", 0.3725, 0.7019, 0.8587], ["Mo", "4e", 0.1438, 0.1014, 0.8851], ["Mo", "4e", 0.3759, 0.6019, 0.1311], ["P", "4e", 0.1897, 0.1129, 0.4356], ["P", "4e", 0.3663, 0.5414, 0.6233], ["O", "4e", 0.0373, 0.1644, 0.7556], ["O", "4e", 0.0626, 0.5683, 0.1208], ["O", "4e", 0.1072, 0.9613, 0.8581], ["O", "4e", 0.1492, 0.6164, 0.5959], ["O", "4e", 0.1957, 0.2374, 0.4656], ["O", "4e", 0.2741, 0.6752, 0.0078], ["O", "4e", 0.2918, 0.0704, 0.0624], ["O", "4e", 0.2955, 0.096, 0.3526], ["O", "4e", 0.3342, 0.0509, 0.5429], ["O", "4e", 0.444, 0.7037, 0.2316], ["O", "4e", 0.4765, 0.1083, 0.9174], ["O", "4e", 0.4961, 0.5248, 0.7476]], "relaxed_in": "r²SCAN", "starting_structure": "a calculated one from the Materials Project"}, "ground_state": {"method": "r²SCAN", "program": "our DFT code", "energy_above_hull_meV_per_atom": 0, "magnetic_order": "none"}, "notes_on_the_results": {"notes": ["VASP then ran HSE06 on two of the defect's structures and on the perfect cell, with the atoms held. Those are the states that were stable in r²SCAN or might become so, and the hybrid hasn't tested any other charge. The valence-band top is the perfect cell's highest level, moved by r²SCAN's step from its k-point to the true top, and the gap of 3.4 eV is HSE06's by our DFT code.", "As the Fermi level rises through the gap, the defect's charge goes from 0 to −1. (0/−1) isn't settled: at a charge of 0, the study in r²SCAN, with self-interaction taken out, traps its hole, and the hybrid binds it less than that study does, and by under 0.6 eV if at all, on a structure from that study. It isn't known whether the defect can turn positive.", "Counting from the valence-band top, the study from r²SCAN's energies, in the same gap, has (0/−1) at 0.88 eV. That study's energy at a charge of 0 isn't plain r²SCAN's, whose self-interaction tends to spread a carrier. The trapped hole's energy is taken from its orbital, as calculated in the same structure without that carrier.", "At a charge of −1, one Ag atom nearby moves 2.1 Å, to lie between two empty sites, and then has 3 O at 2.13 to 2.24 Å.", "With self-interaction taken out, the study in r²SCAN traps a hole 0.88 eV from the valence-band top, at a charge of 0. Methods can differ by half an eV or more on such a carrier, even on one structure.", "These further numbers aren't settled. A state at a charge of 0 isn't counted, since a carrier is bound less than in r²SCAN with its self-interaction taken out. If it is counted, then by HSE06's own states, at 0 and −1, (0/−1) lies 0.35 eV above the valence-band top.", "No starting structure put a second hole into the first one's distortion, so a state with two may lie lower than any here, which would deepen its level or add one."]}, "run_times": {"this_property": ["Our DFT code, r²SCAN single point (72 atoms, 12 k-points): 20 s on 16 vCPUs (Intel Xeon).", "Our DFT code, HSE06 single point with band energies (72 atoms, 6 k-points, bands at 1 k-point): 4.4 min on 32 vCPUs (Intel Xeon).", "Our DFT code, r²SCAN single point with band energies (72 atoms, 24 k-points, bands at 4 k-points): 16 s on 16 vCPUs (AMD EPYC).", "Our DFT code, r²SCAN DFPT Γ-point phonons, permittivity and Born charges with their ground state (72 atoms, 20 k-points, further k-points of its own for the field's response): 19 min on 16 vCPUs (Intel Xeon).", "pydefect, finite-size charge corrections, 20 runs: 2 to 6 s each on 4 vCPUs, summing to 57 s.", "Its runs, timed or not, include those on the perfect crystal, and the semilocal search for the defect's structures."]}}